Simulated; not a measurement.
{"formula": "Hf2Ni9Cu", "space_group": "P4/mmm", "property": "Bader charges", "method": {"name": "r²SCAN, with Bader's analysis of the density", "program": "our DFT code", "known_error": "In our tests on over 100 crystals, our DFT code's and VASP's mean charges of an element differed by 0.01 e in the median, and by about 0.3 e at most, in perchlorates, where our DFT code's match a calculation with all the electrons."}, "notes": ["Sites are numbered by element in the order of the structure's list, and are given only where an element's atoms differ by 0.05 e or more.", "A Bader charge is not an oxidation state: in a salt it's usually smaller, and in an alloy it also counts how the atoms share the space.", "Our own script averages the atoms' charges, and gives any maximum of the density on a bond between two like atoms of a non-metal or metalloid to those atoms.", "Electrons between the atoms, as in an electride, count as an atom's unless the density has a maximum there.", "The values leave out spin–orbit coupling.", "The remaining notes are on the crystal's structure and ground state.", "r²SCAN can give a metal moments that are too large, or that the real one lacks, and can choose the wrong order."], "values": {"mean_charges_e": {"Hf": 1.59, "Ni": -0.36, "Cu": 0.02}, "charges_of_unlike_sites_e": {"Ni1": -0.01, "Ni2": -0.51, "Ni3": -0.53, "Ni4": -0.28}, "mean_basin_volumes_Å3": {"Hf": 11.8, "Ni": 12.1, "Cu": 10.8}}, "structure": {"cell": {"a": 3.659, "c": 10.744}, "sites": [["Hf", "2g", 0, 0, 0.3247], ["Ni", "1c", 0.5, 0.5, 0], ["Ni", "2e", 0, 0.5, 0.5], ["Ni", "2h", 0.5, 0.5, 0.329], ["Ni", "4i", 0, 0.5, 0.1538], ["Cu", "1a", 0, 0, 0]], "relaxed_in": "r²SCAN", "starting_structure": "a calculated one from the Alexandria database"}, "ground_state": {"method": "r²SCAN", "program": "our DFT code", "energy_above_hull_meV_per_atom": 58, "magnetic_order": "ferromagnetic"}, "run_times": {"this_property": ["Our DFT code, r²SCAN single point with Bader charges (12 atoms, 784 k-points, spin-polarised): 71 s on 16 vCPUs (Intel Xeon)."]}}